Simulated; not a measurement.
{"formula": "VP2O6", "space_group": "C2/c", "property": "magnetic ground state among collinear orders", "method": {"name": "r²SCAN+U (U = 1 eV on V)", "program": "dft", "known_error": "On oxides and halides with a U in our tests, it told rightly whether a magnet has a net moment or is an antiferromagnet in 158 of 184, missed measured ordered moments by 0.3 μB on average, and gave an order to 10 of 11 that really have none. Its competing phases and elements may have used one too. Put on one zero, their energies agreed within 0.13 meV per atom in nine of ten, but about one magnetic run in fifty ended in another state."}, "notes": ["The moments are spins alone, and a site's is that within a sphere whose radius is about 0.4 of its atom's shortest bond.", "In our tests on oxides, the gap in r²SCAN with a U missed measured ones by 0.5 eV on average, and was about as often too wide as too narrow."], "caution": "Some of these results are doubtful; see the notes after them.", "structure": {"cell": {"a": 9.903, "b": 8.915, "c": 4.987, "beta": 107.14}, "sites": [["V", "4e", 0, 0.1018, 0.25], ["P", "8f", 0.21, 0.4094, 0.2341], ["O", "8f", 0.1314, 0.0757, 0.6728], ["O", "8f", 0.1481, 0.2576, 0.1941], ["O", "8f", 0.1476, 0.4973, 0.4519]], "relaxed_in": "r²SCAN+U (U = 1 eV on V)", "starting_structure": "a calculated one from the Alexandria database"}, "values": {"magnetic_order": "antiferromagnetic", "kind_of_order_is_decided_in_this_method": true, "net_moment_μB_per_formula_unit": 0.0, "site_moments_μB": {"V": [2.24, -2.24]}, "list_of_orders": [{"order": "the ground state's order (spins opposed in all of the V–V pairs at 3.16 Å, none at 5.47 Å and 2/3 at 6.67 Å)", "energy_meV_per_magnetic_atom": -43}, {"order": "spins opposed in all of the V–V pairs at 3.16 Å, half at 5.47 Å and half at 6.67 Å", "energy_meV_per_magnetic_atom": -43}, {"order": "spins opposed in all of the V–V pairs at 3.16 Å, all at 5.47 Å and 1/3 at 6.67 Å", "energy_meV_per_magnetic_atom": -43}, {"order": "spins opposed in half of the V–V pairs at 3.16 Å, none at 5.47 Å and 2/3 at 6.67 Å", "energy_meV_per_magnetic_atom": -22}, {"order": "parallel spins", "energy_meV_per_magnetic_atom": 0}]}, "ground_state": {"method": "r²SCAN+U", "program": "dft", "energy_above_hull_meV_per_atom": 16}, "notes_on_the_results": {"notes": ["By their coarse meshes of k-points, the list's energies can be several meV off.", "Learned potentials relaxed some other structures of this formula and put them higher, and DFT didn't calculate them, so one may still be lower.", "Spins are opposed in all of the V–V pairs at 3.08 Å. The spins form alternating (1 0 −1) layers, 2.4 Å apart.", "This is the lowest state found from 11 collinear starts. The list's distances and energies, per V, are from rougher runs with fewer k-points, on the structure relaxed from parallel spins. With the two compared states relaxed and with the full k-points, this state lies 54 meV per V below parallel spins. The list leaves out further states, from −22 up."]}}